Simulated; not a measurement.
{"formula": "Sr2Pd3AgAl4", "space_group": "P-4m2", "property": "electric field gradients and quadrupole couplings", "method": {"name": "r²SCAN", "program": "our DFT code", "known_error": "In our tests on 74 crystals, 83 quadrupole couplings of various elements lay typically 10% from the measured ones, and within 25% four times in five, though small ones can be far off."}, "notes": ["The gradients are for atoms at rest. Vzz is the tensor's principal value of largest size. A coupling is the size of eQVzz/h, for the isotope's tabulated quadrupole moment Q (Stone, IAEA, INDC(NDS)-0833, 2021). A site's number counts its element's sites in the structure's order."], "caution": "Some of these results are doubtful; see the notes after them.", "structure": {"cell": {"a": 4.503, "c": 10.114}, "sites": [["Sr", "2g", 0, 0.5, 0.247], ["Pd", "1a", 0, 0, 0], ["Pd", "2g", 0, 0.5, 0.6239], ["Ag", "1b", 0.5, 0.5, 0], ["Al", "1c", 0.5, 0.5, 0.5], ["Al", "1d", 0, 0, 0.5], ["Al", "2g", 0, 0.5, 0.8754]], "relaxed_in": "r²SCAN", "starting_structure": "a calculated one from the Alexandria database"}, "values": {"sites": {"Sr": {"Vzz_1e21_V_per_m2": 1.69, "asymmetry": 0.14, "isotope": "87Sr", "quadrupole_coupling_size_MHz": 12.5, "highest_NQR_line_MHz": 2.07}, "Pd1": {"Vzz_1e21_V_per_m2": 7.81, "asymmetry": 0.0, "isotope": "105Pd", "quadrupole_coupling_size_MHz": 125, "highest_NQR_line_MHz": 37.4}, "Pd2": {"Vzz_1e21_V_per_m2": -0.62, "asymmetry": 0.33, "isotope": "105Pd", "quadrupole_coupling_size_MHz": 9.97, "highest_NQR_line_MHz": 2.93}, "Ag": {"Vzz_1e21_V_per_m2": 8.92, "asymmetry": 0.0}, "Al1": {"Vzz_1e21_V_per_m2": 0.66, "asymmetry": 0.0, "Vzz_axis": "along c", "isotope": "27Al", "quadrupole_coupling_size_MHz": 2.33, "highest_NQR_line_MHz": 0.7}, "Al2": {"Vzz_1e21_V_per_m2": 0.55, "asymmetry": 0.0, "Vzz_axis": "along c", "isotope": "27Al", "quadrupole_coupling_size_MHz": 1.94, "highest_NQR_line_MHz": 0.582}, "Al3": {"Vzz_1e21_V_per_m2": -0.68, "asymmetry": 0.62, "Vzz_axis": "along c (towards a neighbouring Pd)", "isotope": "27Al", "quadrupole_coupling_size_MHz": 2.4, "highest_NQR_line_MHz": 0.676}}}, "ground_state": {"method": "r²SCAN", "program": "our DFT code", "energy_above_hull_meV_per_atom": 62, "magnetic_order": "none"}, "notes_on_the_results": {"notes": ["At Al3, a coarser mesh of k-points changes the gradient by 5%.", "By Löwdin's projections, Al1's p orbital along the axis of Vzz holds 0.70 electrons, and the two across it 0.70 each on average; Al2's p orbital along the axis of Vzz holds 0.70 electrons, and the two across it 0.70 each on average; Al3's p orbital along the axis of Vzz holds 0.77 electrons, and the two across it 0.76 each on average. These counts move charge from anions to cations, so they compare only between sites with like neighbours, and to about 0.03 electron. In our tests an imbalance of under 0.2 electron followed the gradient poorly.", "The gradient at Pd1 and Pd2 is what is left of large parts that cancel. In our repeats of gradients over 0.3 × 10²¹ V/m² that passed our other checks, our DFT code's and VASP's sizes differed by over a quarter at 3 of 36 sites of Pd and 12 of 55 of Pt.", "At Sr, Pd1, Pd2 and Ag, a coarser mesh of k-points may change the gradient by up to a quarter, or by 0.04 × 10²¹ V/m² where it is small."]}, "run_times": {"this_property": ["Our DFT code, r²SCAN single point with electric field gradients, 2 runs (10 atoms): 13 s (968 k-points) and 21 s (1,960 k-points) on 16 vCPUs (AMD EPYC).", "Our DFT code, r²SCAN single point (10 atoms, 432 k-points): 24 s on 4 vCPUs (AMD EPYC).", "Together these used 11 vCPU-minutes."]}}